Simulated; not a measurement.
{"formula": "La8N5", "space_group": "C2/m", "property": "electric field gradients and quadrupole couplings", "method": {"name": "r²SCAN", "program": "dft", "known_error": "In our tests on 74 crystals, none a known magnet or with a U, 83 quadrupole couplings lay typically 10% from the measured ones, but small ones can be far off, and in four salts with nearly degenerate d orbitals Fe's Mössbauer splittings were mostly 1.6 to 3 times too large."}, "notes": ["The gradients are for atoms at rest. Vzz is the tensor's principal value of largest size. A coupling is the size of eQVzz/h, for the isotope's tabulated quadrupole moment Q (Stone, IAEA, INDC(NDS)-0833, 2021). A site's number counts its element's sites in the structure's order."], "caution": "Some of these results are doubtful; see the notes after them.", "structure": {"cell": {"a": 12.74, "b": 7.327, "c": 9.005, "beta": 134.56}, "sites": [["La", "4i", 0.0218, 0, 0.7239], ["La", "4i", 0.4782, 0, 0.2882], ["La", "8j", 0.2121, 0.238, 0.2644], ["N", "2a", 0, 0, 0], ["N", "4h", 0, 0.2435, 0.5], ["N", "4i", 0.2532, 0, 0.5114]], "relaxed_in": "r²SCAN", "starting_structure": "a calculated one from the Alexandria database"}, "values": {"sites": {"La1": {"Vzz_1e21_V_per_m2": -18.5, "asymmetry": 0.83, "isotope": "139La", "quadrupole_coupling_size_MHz": 92.0, "highest_NQR_line_MHz": 18.2}, "La2": {"Vzz_1e21_V_per_m2": -7.23, "asymmetry": 0.47, "isotope": "139La", "quadrupole_coupling_size_MHz": 36.0, "highest_NQR_line_MHz": 7.54}, "La3": {"Vzz_1e21_V_per_m2": -19.8, "asymmetry": 0.7, "isotope": "139La", "quadrupole_coupling_size_MHz": 98.7, "highest_NQR_line_MHz": 20.1}, "N1": {"Vzz_1e21_V_per_m2": 0.39, "asymmetry": 0.72, "Vzz_axis": "at 88° to its shortest bond (to La)", "isotope": "14N", "quadrupole_coupling_size_MHz": 0.193, "highest_NQR_line_MHz": 0.179}, "N2": {"Vzz_1e21_V_per_m2": -0.95, "asymmetry": 0.74, "Vzz_axis": "along b", "isotope": "14N", "quadrupole_coupling_size_MHz": 0.468, "highest_NQR_line_MHz": 0.437}, "N3": {"Vzz_1e21_V_per_m2": -0.58, "asymmetry": 0.46, "Vzz_axis": "at 16° to its shortest bond (to La)", "isotope": "14N", "quadrupole_coupling_size_MHz": 0.287, "highest_NQR_line_MHz": 0.248}}}, "ground_state": {"method": "r²SCAN", "program": "dft", "energy_above_hull_meV_per_atom": 57, "magnetic_order": "antiferromagnetic"}, "notes_on_the_results": {"notes": ["The run for the nuclei lost most of the crystal's weak moments, so its values aren't those of the magnetic state.", "By Löwdin's projections, N1's p orbital along the axis of Vzz holds 1.38 electrons, and the two across it 1.38 each on average; N2's p orbital along the axis of Vzz holds 1.37 electrons, and the two across it 1.34 each on average; N3's p orbital along the axis of Vzz holds 1.36 electrons, and the two across it 1.34 each on average. These counts move charge from anions to cations, so they compare only between sites with like neighbours, and to about 0.03 electron. In our tests an imbalance of under 0.2 electron followed the gradient poorly.", "At La1, La2 and La3, a coarser mesh of k-points may change the gradient by up to a quarter, or by 0.04 × 10²¹ V/m² where it is small.", "Where the asymmetry is near 1, Vzz's sign and axis say little.", "The remaining notes are on the crystal's structure and ground state.", "Only some starts reach its moments, and DFT often gives such a metal moments that the real one lacks, so this one's may not be real."]}, "run_times": {"this_property": ["r²SCAN single point with electric field gradients, 2 runs (13 atoms, spin-polarised): 7.0 min (7×7×7 k-mesh) and 7.5 min (675 k-points) on 16 vCPUs (AMD EPYC).", "r²SCAN single point, 2 runs (13 atoms, 7×7×7 k-mesh, spin-polarised): 6.0 to 7.1 min each on 16 vCPUs (AMD EPYC).", "Together these used 7.4 vCPU-hours."]}}